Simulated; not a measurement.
{"title": "HF breaking the Si–O back bond of (*O)₃SiF, with a second HF as the proton's relay, on amorphous SiO₂ with 4.1 F per nm², at site 1", "sort": "cleavage of a back bond", "process": "chemical etching, by neutral molecules or atoms in a vacuum, with no ions, light or solvent", "equation": "(*O)₃SiF + HF(g) + HF(g) → (*O)₂SiF₂ + *OH + HF(g)", "notation": "A star marks an atom that is bound to the rest of the solid, a dot a dangling bond, and (g) one molecule or atom in the gas.", "surface": "amorphous SiO₂ with 4.1 F per nm². The values are those of this slab's site 1 alone, and a glass's other sites can differ widely, even with the same formula.", "molecules": ["HF, hydrogen fluoride"], "series": [{"series": "A molecule breaks one of a surface atom's bonds (the etchant: HF; the surface: amorphous SiO₂ with 4.1 F per nm²; the site: 1; the bond: to *O (a back bond); the atom's end groups: F; the atom's bonds to the solid: 3)", "what_changes": "the proton's relay", "here": "HF"}, {"series": "A molecule breaks one of a surface atom's bonds (the etchant: HF; the proton's relay: HF; the atom's end groups: F; the atom's bonds to the solid: 3; the kind of bond: one to the solid)", "what_changes": "the surface and its site, and where an atom has unlike bonds the one that breaks", "here": "amorphous SiO₂ with 4.1 F per nm²; site 1; (*O)₃SiF; bond to *O (a back bond)"}, {"series": "A molecule breaks one of a surface atom's bonds (the etchant: HF; the proton's relay: HF; the surface: amorphous SiO₂ with 4.1 F per nm²; the site: 1; the atom's end groups at first: F; the kind of bond: one to the solid; the earlier steps' gas: HF)", "what_changes": "the number of earlier steps on that atom", "here": "0, (*O)₃SiF, bond to *O (a back bond)"}], "method": {"slab": "The slab was cut from a glass that the learned potential PET-MAD-S 1.6 quenched from the melt, and that r²SCAN+rVV10 relaxed to zero stress. Its lower part is held, and the cut bonds there are capped with H or OH. That potential chose which silanols to condense, and annealed the top, and r²SCAN+rVV10 then chose among several forms. F took the place of every silanol's OH, and one Si bears two. For this record DFT relaxed all but the 34 held atoms of the slab's 95 (Si₂₉H₆O₅₄F₆), in a periodic cell of 12.05 by 12.04 Å at 91° (1.45 nm²) that is 27.5 Å high. The cell's sides and the held atoms' places were set beforehand, with our DFT code, another plane-wave PAW code.", "dft": "Plane-wave PAW DFT in VASP 6.6.1, with a cutoff of 500 eV, the Γ point alone, Gaussian smearing of 0.01 eV and a dipole correction. Each gas is one molecule in a box, at the same cutoff. The PAW datasets are VASP's F_GW_new, H_GW, O_GW_new and Si, whose projectors are applied in real space on slabs. Structures were converged on r²SCAN+rVV10's own forces, to 0.03 eV/Å unless a doubt says otherwise, by our optimiser, in which a learned potential only chooses the next point. Each energy is then a single point from a fresh start, with its total moment held at a whole number. Where a closed shell on a slab had orbitals that polarise easily, or a narrow gap, a start with opposed moments was tried too, and a triplet if that won, if the gap was narrow or, in r²SCAN+rVV10, if one atom had filled and empty levels close together. A molecule with a small gap was tried at other total moments. Other methods began from r²SCAN+rVV10's moments, and on a slab kept an open shell's total. The lowest state is given, and that search can miss a lower one. The values in HSE06-D3(BJ), rev-vdW-DF2 and RPBE are such single points on r²SCAN+rVV10's structures, and not those methods' own minima or saddles. RPBE has no dispersion term, so can put a state that dispersion binds, as it does a large adsorbed molecule, far too high. Short launches in RPBE start each run, seed its spins, and print the charges of r²SCAN+rVV10's orbitals, which they then hold still. Their energies and forces, of which VASP can warn, aren't used. HSE06's exact exchange is on VASP's coarser grid (PRECFOCK = Fast), which by an estimate puts about 1% of such cases off by 0.02 to 0.05 eV, or over 10% of a small value.", "search": "Paths were searched with the potential PET-MAD (PET-MAD-S 1.6, learned from r²SCAN without spin), with D3(BJ) added. From 3 choices of reacting atoms it relaxed 179 poses with the bonds half made, tried to climb from 26 of them to saddles, and drove the bonds from 16 other starts, and found 41 paths, repeats included. 5 of the lowest paths were then tried in DFT. The record gives one that runs downhill from the gas if there is one, and otherwise the lowest, preferring those without side reactions. Each saddle has a negative curvature in DFT, and was followed down on both sides. A lower path, or another reaction altogether, may exist. Any barrier between the gas and the path's start wasn't searched for in DFT. Beside those counts, a second search from 40 new starts, with another learned potential, offered DFT two further paths. The path that is given came from it. The lowest product was also sought by a second search, from new starts. Adsorbed forms were then sought again, by 236 relaxations on PET-MAD, this time also keeping those in which a proton passes to a base. DFT relaxed none of the new forms.", "clusters": "A value “on a cluster” is the slab's in HSE06-D3(BJ), plus the named method's less HSE06-D3(BJ)'s on H7F3O3Si2, which is cut from each structure around the reacting atoms, with H on its 5 cut bonds. A gas is its own cluster. Those runs are PySCF's, all-electron and scalar-relativistic (X2C), with density fitting and no counterpoise correction. The functionals are in x2c-TZVPPall with added diffuse functions, and the VV10 and rVV10 terms are evaluated on densities that were converged without them. CCSD(T) is on restricted Hartree–Fock orbitals in x2c-TZVPPall, with a frozen core, and without the empty natural orbitals that MP2 and HSE06 hardly fill. MP2 adds those orbitals and the step to x2c-QZVPPall with diffuse functions, without extrapolating. Whatever the cluster leaves out, such as most of a molecule's binding by dispersion, stays the hybrid's. As a test of the cut, the change from r²SCAN+rVV10 to HSE06-D3(BJ) in the barrier differs by 0.10 eV between cluster and slab, or 10% of that value. In six steps of deposition, ωB97M-V's values on a cluster lay a mean 0.07 eV (6%) from its values on the whole slab in our DFT code, mostly binding more, and 0.19 eV (25%) for one adsorption.", "zero_point_terms": "They are harmonic, from the vibrations of 10 atoms at and around the reacting bonds, with all the others held. DFT's are from central differences of 0.03 Å, which soften the turning of an X–H, so that a free H₂'s or HF's reads up to about 200i cm⁻¹. "}, "known_errors": ["Where 17 saddles from the same search were set against experiments, mostly for small molecules on silicon and metals, r²SCAN+rVV10's energy from the gas was off by 0.38 eV on average (70% of their mean size), and too low in 16. Against seven measured activation energies of eliminations from silanes, halodisilanes and germanes in the gas, r²SCAN+rVV10 with zero-point terms was off by 0.18 eV on average (8%), and missed our mark on the changes between like reactions (0.28 eV off, or about 100% of their mean size). On those molecules ωB97M-V (7%) and CCSD(T) (5%) met our marks. The highest step of one atom's removal didn't predict the measured activation energies of eight whole etches of Si and SiO₂, and missed our mark. Three of those, all by halogens or their atoms, had a stage for which no path to a stable product was found, and the other five were off by 0.8 eV on average (about 80%). These checks, and any counts of repeated searches, are from calculations in our DFT code, another code. The quickest 26 of 28 steps that were searched afresh in both codes had the same sort of outcome, though in one a search found only a part of the path. Their r²SCAN+rVV10 barriers and other energies differed by a mean 0.018 eV (under 2%), and by at most 0.05 eV but for two reaction energies (0.13 and 0.28 eV), whose searches probably found different products. The other 2 weren't compared.", "In a random 44 steps with a whole barrier, a harder search from another seed moved that by a mean 0.04 eV (3%), and lowered no highest saddle by over 0.05 eV, but in two it found only a barrier 0.3 or 0.5 eV (5 or 48%) higher. Of eight with a partial or stray path, it lowered one by 1.05 eV (75% of those barriers' mean). Of 11 with no barrier, it gave a saddle in one. ", "Energies are electronic ones, extrapolated to no smearing, with no zero-point, thermal or entropy terms and no spin–orbit coupling. They hold for this slab and coverage, and the slab's size wasn't varied for this case.", "A lower adsorbed form may still lie nearby. "], "reacting_bonds": {"mechanism_searched": "The reacting Si atom gains F, and the O atom from which it parts gains H. The proton goes by way of a second HF, which takes it and gives up one of its own.", "site_and_mechanism": "by a relay", "bonds_to_form": ["Si74–F96", "F98–H97", "O63–H99"], "bonds_to_break": ["F96–H97", "F98–H99", "Si74–O63"]}, "outcome": "One saddle was found on the path.", "values": [{"quantity": "barrier", "definition": "The energy of the saddle less that of the adsorbed complex. The path itself starts 0.16 eV above the latter, and no barrier between those two was calculated.", "eV": {"r²SCAN+rVV10": 0.97, "CCSD(T) on a cluster": 1.14, "HSE06-D3(BJ)": 0.99, "rev-vdW-DF2": 0.87, "RPBE": 0.9, "ωB97M-V on a cluster": 1.03}, "agreement": "The slab's 3 methods with dispersion span 0.12 eV, or 12% of r²SCAN+rVV10's value.", "zero_point_term_to_add_eV": {"r²SCAN+rVV10": -0.1}}, {"quantity": "saddle's energy from the gas", "definition": "The energy of the saddle less that of the reactants apart. It's negative where the saddle lies below the gas's level.", "eV": {"r²SCAN+rVV10": 0.1, "CCSD(T) on a cluster": 0.56, "HSE06-D3(BJ)": 0.35, "rev-vdW-DF2": 0.17, "RPBE": 0.97, "ωB97M-V on a cluster": 0.39}, "agreement": "The slab's 3 methods with dispersion agree on the sign, and span 0.25 eV. RPBE, without dispersion, has the same sign as r²SCAN+rVV10.", "zero_point_term_to_add_eV": {"r²SCAN+rVV10": 0.06}}, {"quantity": "reverse barrier", "definition": "The energy of the saddle less that of the path's end.", "eV": {"r²SCAN+rVV10": 1.74, "CCSD(T) on a cluster": 2.06, "HSE06-D3(BJ)": 1.87, "rev-vdW-DF2": 1.67, "RPBE": 2.26, "ωB97M-V on a cluster": 1.92}, "agreement": "The slab's 3 methods with dispersion span 0.20 eV, or 11% of r²SCAN+rVV10's value.", "zero_point_term_to_add_eV": {"r²SCAN+rVV10": -0.07}}, {"quantity": "largest rise", "definition": "Each method's own largest rise from one state to a later one, between the reactants and the products, among the states that it calculated. In r²SCAN+rVV10 it's from the adsorbed complex to the saddle.", "eV": {"r²SCAN+rVV10": 0.97, "CCSD(T) on a cluster": 1.14, "HSE06-D3(BJ)": 0.99, "rev-vdW-DF2": 0.87, "RPBE": 0.97, "ωB97M-V on a cluster": 1.03}, "agreement": "The slab's 3 methods with dispersion span 0.12 eV, or 12% of r²SCAN+rVV10's value.", "zero_point_term_to_add_eV": {"r²SCAN+rVV10": -0.1}}, {"quantity": "adsorption energy", "definition": "The energy of the adsorbed complex less that of the reactants apart. It's negative where the gas binds, before it reacts. Only places near the reacting sites were searched.", "eV": {"r²SCAN+rVV10": -0.88, "CCSD(T) on a cluster": -0.58, "HSE06-D3(BJ)": -0.64, "rev-vdW-DF2": -0.7, "RPBE": 0.07, "ωB97M-V on a cluster": -0.64}, "agreement": "The slab's 3 methods with dispersion agree on the sign, and span 0.24 eV, or 27% of r²SCAN+rVV10's value. RPBE, without dispersion, has the opposite sign to r²SCAN+rVV10.", "zero_point_term_to_add_eV": {"r²SCAN+rVV10": 0.16}}, {"quantity": "reaction energy", "definition": "The energy of the products apart less that of the reactants apart. It's negative where the step releases energy. The surface after was relaxed from this path's end, and may not be in its lowest form.", "eV": {"r²SCAN+rVV10": -1.23, "CCSD(T) on a cluster": -1.18, "HSE06-D3(BJ)": -1.2, "rev-vdW-DF2": -1.18, "RPBE": -1.25, "ωB97M-V on a cluster": -1.2}, "agreement": "The slab's 3 methods with dispersion agree on the sign, and span 0.05 eV, or 4% of r²SCAN+rVV10's value. RPBE, without dispersion, has the same sign as r²SCAN+rVV10.", "zero_point_term_to_add_eV": {"r²SCAN+rVV10": 0.08}}, {"quantity": "reaction energy to the lowest product found", "definition": "The same equation's energy, to the lowest product of a separate search over sites and conformers, which a learned potential proposed and DFT relaxed. No path to that product was calculated. This case's series take this value. Its route or site: by a relay. In it Si74 is bonded to F96, F94, O77 and O63; O78 is bonded to H99 and Si71; F96 is bonded to Si74; H99 is bonded to O78.", "eV": {"r²SCAN+rVV10": -1.32, "HSE06-D3(BJ)": -1.34, "rev-vdW-DF2": -1.28, "RPBE": -1.31}, "agreement": "The slab's 3 methods with dispersion agree on the sign, and span 0.06 eV, or 5% of r²SCAN+rVV10's value. RPBE, without dispersion, has the same sign as r²SCAN+rVV10."}, {"quantity": "reaction energy before anything leaves", "definition": "The energy of the path's end less that of the reactants apart.", "eV": {"r²SCAN+rVV10": -1.64, "CCSD(T) on a cluster": -1.49, "HSE06-D3(BJ)": -1.52, "rev-vdW-DF2": -1.5, "RPBE": -1.3, "ωB97M-V on a cluster": -1.53}, "agreement": "The slab's 3 methods with dispersion agree on the sign, and span 0.14 eV, or 9% of r²SCAN+rVV10's value. RPBE, without dispersion, has the same sign as r²SCAN+rVV10.", "zero_point_term_to_add_eV": {"r²SCAN+rVV10": 0.14}}, {"quantity": "desorption energy of what leaves", "definition": "The energy of the products apart less that of the path's end. It includes the surface's relaxation afterwards, and no barrier to it was searched for.", "eV": {"r²SCAN+rVV10": 0.41, "CCSD(T) on a cluster": 0.31, "HSE06-D3(BJ)": 0.32, "rev-vdW-DF2": 0.32, "RPBE": 0.05, "ωB97M-V on a cluster": 0.33}, "agreement": "The slab's 3 methods with dispersion agree on the sign, and span 0.09 eV, or 22% of r²SCAN+rVV10's value. RPBE, without dispersion, has the same sign as r²SCAN+rVV10.", "zero_point_term_to_add_eV": {"r²SCAN+rVV10": -0.06}}], "rate_constants": {"about": "log₁₀ of rates in s⁻¹ over one saddle at one site, by harmonic transition-state theory. Each takes its method's energies, and r²SCAN+rVV10's quantum vibrations of the atoms that the zero-point terms cover, with those under 50 cm⁻¹ raised to that. The spread is that of the methods with dispersion. It isn't the whole error, since tunnelling, other paths, anharmonic motion and the other atoms' entropy are left out. None is given where a barrier is too low for the theory, or from a molecule that the method binds by under 3kT. They haven't been checked against measurements, and aren't rates of growth or etching.", "tables": [{"of": "From the adsorbed complex over the saddle. The molecule can desorb instead, so this doesn't rank gases by how readily they react.", "rates": [{"celsius": 25, "log10_per_second": {"r²SCAN+rVV10": -2.6, "CCSD(T) on a cluster": -5.4, "HSE06-D3(BJ)": -3.0, "rev-vdW-DF2": -0.9, "RPBE": null, "ωB97M-V on a cluster": -3.6}, "spread_in_decades": 4.5}, {"celsius": 250, "log10_per_second": {"r²SCAN+rVV10": 3.6, "CCSD(T) on a cluster": 2.0, "HSE06-D3(BJ)": 3.4, "rev-vdW-DF2": 4.6, "RPBE": null, "ωB97M-V on a cluster": 3.0}, "spread_in_decades": 2.6}, {"celsius": 600, "log10_per_second": {"r²SCAN+rVV10": 6.8, "CCSD(T) on a cluster": 5.9, "HSE06-D3(BJ)": 6.7, "rev-vdW-DF2": 7.4, "RPBE": null, "ωB97M-V on a cluster": 6.5}, "spread_in_decades": 1.5}]}, {"of": "Backwards from the path's end over the saddle. The molecule can desorb instead, so this doesn't rank gases by how readily they react.", "rates": [{"celsius": 25, "log10_per_second": {"r²SCAN+rVV10": -16.8, "CCSD(T) on a cluster": -22.2, "HSE06-D3(BJ)": -19.0, "rev-vdW-DF2": -15.7, "RPBE": null, "ωB97M-V on a cluster": -19.8}, "spread_in_decades": 6.5}, {"celsius": 250, "log10_per_second": {"r²SCAN+rVV10": -5.1, "CCSD(T) on a cluster": -8.2, "HSE06-D3(BJ)": -6.4, "rev-vdW-DF2": -4.5, "RPBE": null, "ωB97M-V on a cluster": -6.8}, "spread_in_decades": 3.7}, {"celsius": 600, "log10_per_second": {"r²SCAN+rVV10": 1.0, "CCSD(T) on a cluster": -0.9, "HSE06-D3(BJ)": 0.2, "rev-vdW-DF2": 1.4, "RPBE": null, "ωB97M-V on a cluster": -0.1}, "spread_in_decades": 2.3}]}]}, "states": {"about": "All of these are r²SCAN+rVV10's, unless a key names another method. An atom's number is its place in the cell, and a bonded neighbour is any atom within about 1.3 times the sum of the covalent radii, which at a saddle can be a mere contact. Energies count from the surface before the step, with any arriving gas far away. An imaginary wavenumber is from DFT's curvature along a direction that the optimiser's model gave, so its size is roughly a lower limit. Stiff vibrations are the harmonic ones above 1300 cm⁻¹, of the atoms around the reacting bonds alone. A slab's gap and edges are those of the whole thin slab at its k-points, surface states and underside included, so they aren't the material's own. Where a molecule has no bound empty level, its LUMO is a state of its box. The dipole is the whole cell's, and is positive where its positive end is on top. Bader's charges are from VASP's smooth valence density, in basins that critic2 found, and in tests lay up to 0.23 e from those of our DFT code (about 6% of Si's, and 10% of H's). ", "in_order": [{"state": "the surface before the step", "is": "a minimum", "lengths_Å": {"Si74–O63": 1.64}, "bonded_neighbours_Å": {"O63": "Si48 1.62, Si74 1.64", "Si74": "F94 1.56, O77 1.61, O78 1.62, O63 1.64"}, "bader_charges_e": {"O63": -1.62, "Si74": 3.26}, "gap_eV": {"r²SCAN+rVV10": 6.49, "HSE06-D3(BJ)": 7.63}, "band_edges_from_the_vacuum_eV": {"r²SCAN+rVV10": {"highest_filled": -8.85, "lowest_empty": -2.36}, "HSE06-D3(BJ)": {"highest_filled": -9.82, "lowest_empty": -2.19}}, "dipole_e_Å": -0.9, "angles_deg": {"Si74–O63–Si48": 125}}, {"state": "the first arriving gas", "is": "a molecule of HF", "lengths_Å": {"F96–H97": 0.92}, "stiff_vibrations_per_cm": [4055], "bonded_neighbours_Å": {"F96": "H97 0.92", "H97": "F96 0.92"}, "bader_charges_e": {"F96": -0.77, "H97": 0.77}, "homo_lumo_gap_eV": {"r²SCAN+rVV10": 9.72, "HSE06-D3(BJ)": 10.73}}, {"state": "the second arriving gas", "is": "a molecule of HF", "lengths_Å": {"F98–H99": 0.92}, "stiff_vibrations_per_cm": [4055], "bonded_neighbours_Å": {"F98": "H99 0.92", "H99": "F98 0.92"}, "bader_charges_e": {"F98": -0.77, "H99": 0.77}, "homo_lumo_gap_eV": {"r²SCAN+rVV10": 9.72, "HSE06-D3(BJ)": 10.73}}, {"state": "the adsorbed complex", "is": "a minimum off the path, the lowest that was found with the gas whole, which may lie at another site", "energy_eV": -0.88, "lengths_Å": {"F98–H97": 2.67, "F96–H97": 0.95, "F98–H99": 0.95, "H97–O77": 1.67, "F98–Si24": 2.93}, "stiff_vibrations_per_cm": [3357, 3517], "bonded_neighbours_Å": {"Si24": "O28 1.61, O25 1.62, O9 1.63, O35 1.63", "O77": "Si69 1.63, Si74 1.64", "F96": "H97 0.95", "H97": "F96 0.95", "F98": "H99 0.95", "H99": "F98 0.95"}, "bader_charges_e": {"Si24": 3.26, "O77": -1.61, "F96": -0.77, "H97": 0.76, "F98": -0.84, "H99": 0.81, "sum over the atoms from the gas": -0.04}, "gap_eV": {"r²SCAN+rVV10": 6.46, "HSE06-D3(BJ)": 7.61}, "dipole_e_Å": -0.72}, {"state": "the path's start", "is": "a minimum", "energy_eV": -0.72, "lengths_Å": {"Si74–F96": 3.75, "F98–H97": 1.71, "O63–H99": 1.67, "F96–H97": 0.94, "F98–H99": 0.95, "Si74–O63": 1.66}}, {"state": "the saddle", "is": "a saddle", "energy_eV": 0.1, "lengths_Å": {"Si74–F96": 1.86, "F98–H97": 1.14, "O63–H99": 1.16, "F96–H97": 1.15, "F98–H99": 1.19, "Si74–O63": 1.78}, "angles_deg": {"H97–F96–Si74": 118, "O63–Si74–F96": 83, "F96–H97–F98": 157, "H99–F98–H97": 83, "F98–H99–O63": 165, "Si74–O63–H99": 114}, "imaginary_wavenumber_per_cm": 610, "stiff_vibrations_per_cm": [1400, 1718, 2061], "bonded_neighbours_Å": {"O63": "H99 1.16, Si48 1.68, Si74 1.78", "Si74": "F94 1.58, F96 1.86, O77 1.62, O78 1.68, O63 1.78", "F96": "H97 1.15, Si74 1.86", "H97": "F98 1.14, F96 1.15", "F98": "H97 1.14, H99 1.19", "H99": "O63 1.16, F98 1.19"}, "bader_charges_e": {"O63": -1.56, "Si74": 3.27, "F96": -0.8, "H97": 0.75, "F98": -0.74, "H99": 0.7}, "gap_eV": {"r²SCAN+rVV10": 6.46, "HSE06-D3(BJ)": 7.61}, "dipole_e_Å": -1.04}, {"state": "the path's end", "is": "a minimum", "energy_eV": -1.64, "lengths_Å": {"Si74–F96": 1.57, "F98–H97": 0.93, "O63–H99": 0.97, "F96–H97": 2.58, "F98–H99": 1.91, "Si74–O63": 3.95}, "stiff_vibrations_per_cm": [3723, 3851], "bonded_neighbours_Å": {"O63": "H99 0.97, Si48 1.60", "Si74": "F94 1.57, F96 1.57, O78 1.60, O77 1.61", "F96": "Si74 1.57", "H97": "F98 0.93", "F98": "H97 0.93", "H99": "O63 0.97"}, "bader_charges_e": {"O63": -1.48, "Si74": 3.28, "F96": -0.83, "H97": 0.81, "F98": -0.81, "H99": 0.69}, "gap_eV": {"r²SCAN+rVV10": 6.52, "HSE06-D3(BJ)": 7.66}, "dipole_e_Å": -0.79}, {"state": "the surface after the step", "is": "a minimum", "lengths_Å": {"Si74–F96": 1.57, "O63–H99": 0.96, "Si74–O63": 4.07}, "stiff_vibrations_per_cm": [3859], "bonded_neighbours_Å": {"O63": "H99 0.96, Si48 1.61", "Si74": "F96 1.57, F94 1.57, O78 1.60, O77 1.61", "F96": "Si74 1.57", "H99": "O63 0.96"}, "bader_charges_e": {"O63": -1.46, "Si74": 3.28, "F96": -0.83, "H99": 0.68}, "gap_eV": {"r²SCAN+rVV10": 6.52, "HSE06-D3(BJ)": 7.66}, "band_edges_from_the_vacuum_eV": {"r²SCAN+rVV10": {"highest_filled": -8.92, "lowest_empty": -2.4}, "HSE06-D3(BJ)": {"highest_filled": -9.89, "lowest_empty": -2.23}}, "dipole_e_Å": -0.92}, {"state": "the leaving gas", "is": "a molecule of HF", "lengths_Å": {"F98–H97": 0.92}, "stiff_vibrations_per_cm": [4046], "bonded_neighbours_Å": {"H97": "F98 0.92", "F98": "H97 0.92"}, "bader_charges_e": {"H97": 0.75, "F98": -0.75}, "homo_lumo_gap_eV": {"r²SCAN+rVV10": 9.72, "HSE06-D3(BJ)": 10.73}}]}, "structures": {"about": "Positions in Å of the reacting groups and the atoms that hold them, with the vacuum along +z. The minima and saddles are r²SCAN+rVV10's. The slab is periodic in its plane, so two bonded atoms may be printed a cell apart.", "the path's start": "Si48 7.62 2.43 11.96; O63 7.07 2.82 13.46; Si74 7.38 1.92 14.82; O77 6.21 0.82 14.93; O78 8.76 1.10 14.84; F94 7.27 2.90 16.03; F96 3.71 2.57 14.35; H97 4.03 3.41 14.10; F98 5.14 4.58 13.53; H99 5.89 4.00 13.54", "the saddle": "Si48 7.65 2.43 11.91; O63 7.03 2.80 13.42; Si74 7.27 1.98 14.99; O77 6.16 0.79 15.08; O78 8.55 1.00 14.51; F94 8.01 2.59 16.24; F96 5.91 3.13 15.53; H97 5.41 3.80 14.73; F98 5.24 4.26 13.70; H99 6.15 3.56 13.41", "the path's end": "Si48 7.52 2.58 11.97; O63 6.90 3.37 13.22; Si74 8.04 0.84 16.04; O77 6.89 0.39 15.01; O78 9.48 0.30 15.61; F94 7.71 0.30 17.47; F96 8.03 2.41 16.12; H97 6.14 4.10 15.66; F98 5.41 3.56 15.45; H99 6.11 3.12 13.73"}, "notes_on_the_results": {"doubts": ["This is one patch of 1.5 nm² of one glass, whose sites differ from each other and from other patches'. It has strained small rings, and hollows about 5 Å deep. Its highest filled level lies at its back."]}, "run_times": ["search for the lowest product with the learned potential PET-MAD and D3(BJ), 2 runs (97 to 99 atoms): 333 to 467 s each on 16 vCPUs (AMD EPYC).", "search for the step's paths with the learned potential PET-MAD and D3(BJ) (99 atoms): 1,660 s on 16 vCPUs (AMD EPYC).", "starts for a second search with the learned potential PET-MAD and D3(BJ) (99 atoms): 232 s on 8 vCPUs (Intel Xeon).", "searches for saddles and their ends with a learned potential, and not DFT (99 atoms): 119 s on one shared H100.", "single points on a second search's paths with the learned potential PET-MAD and D3(BJ) (99 atoms): 136 s on 4 vCPUs (AMD EPYC).", "first guesses at the step's saddles with the learned potential PET-MAD and D3(BJ) (97 atoms): 384 s on 16 vCPUs (AMD EPYC).", "relaxations with a learned potential, and not DFT (97 atoms): 49 s on one shared H100.", "checks of the proposed structures with the learned potential PET-MAD and D3(BJ) (97 atoms): 27 s on 8 vCPUs (Intel Xeon).", "search for adsorbed complexes with the learned potential PET-MAD and D3(BJ), 2 runs (99 atoms): 426 to 498 s each on 16 vCPUs (AMD EPYC, Intel Xeon).", "single points of a molecule or a capped cluster in HSE06-D3(BJ), ωB97M-V, r²SCAN+rVV10, in a triple-zeta basis, in PySCF, 7 runs (2 to 15 atoms): 10 to 189 s each on 8 vCPUs (AMD EPYC, Intel Xeon).", "CCSD(T) of a molecule or a capped cluster in a triple-zeta basis, with MP2 in a quadruple-zeta one, in PySCF, 3 runs (2 to 11 atoms): 5 to 93 s each on 8 vCPUs (AMD EPYC, Intel Xeon).", "CCSD(T) of a molecule or a capped cluster in a triple-zeta basis, with MP2 in a quadruple-zeta one, in PySCF, 4 runs (13 to 15 atoms): 115 to 501 s each on 16 vCPUs (AMD EPYC)."]}